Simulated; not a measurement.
{"formula": "Cu3PSe4", "space_group": "I-42m", "property": "point defect", "of": {"defect": "Zn on Cu's site", "site": ["Cu", "4d", 0, 0.5, 0.25]}, "method": {"name": "r²SCAN supercell at one k-point, searched from several starting structures in PBEsol, corrected for its size, and set against HSE06's band edges", "program": "VASP 6.6.1, with our DFT code for the band edges and the permittivity, and pydefect 0.10.1 for the correction"}, "notes": ["Only the nearest neighbours are listed, so longer bonds may be left out.", "The remaining notes are on the crystal's structure and ground state.", "r²SCAN puts Cu's and Ag's filled d levels too high, so such a compound's gap is typically 0.6 to 1.1 eV too narrow, and can close."], "caution": "Some of these results are doubtful; see the notes after them.", "values": {"host_band_gap_eV": 0.95, "stable_charges": [1, 0], "further_charges_may_be_stable": true, "transition_levels": [{"charges": "+1/0", "above_valence_band_eV": 0.93, "below_conduction_band_eV": 0.02, "kind": "shallow donor"}], "formation_energy_with_fermi_level_at_valence_band_top_eV": {"+1": 0.26, "0": 1.18}, "formation_energy_with_fermi_level_in_mid_gap_eV": 0.73, "growth_for_these_energies": {"favours_the_defect": "most", "chemical_potentials_from_elements_at_0_K_eV": {"Zn": -1.61, "Cu": -0.38}, "in_equilibrium_with": ["solid PSe from the Materials Project", "solid ZnSe from the Materials Project"]}}, "structure": {"cell": {"a": 5.497, "c": 10.826}, "sites": [["Cu", "2a", 0, 0, 0], ["Cu", "4d", 0, 0.5, 0.25], ["P", "2b", 0, 0, 0.5], ["Se", "8i", 0.239, 0.239, 0.3767]], "relaxed_in": "r²SCAN", "starting_structure": "a calculated one from the Open Quantum Materials Database"}, "ground_state": {"method": "r²SCAN", "program": "our DFT code", "energy_above_hull_meV_per_atom": 0, "magnetic_order": "none"}, "notes_on_the_results": {"notes": ["Charges from +1 to −1 were calculated, in a supercell of 48 atoms whose images lie 10.2 Å apart. There, at one mean-value k-point, away from Γ, VASP relaxed eleven defect structures with PBEsol, and then, with r²SCAN, the best at each charge that the defect held. A relaxation stops, often at its first step in the second functional, once it is predicted to gain under 4 meV more in the first or 8 meV in the second, and that gain is counted. One that runs out of steps may have up to 50 meV left. The size correction (after Kumagai and Oba) uses a static permittivity of 14.1 to 14.2 by axis, from our DFT code's perturbation theory with r²SCAN. That functional gives this crystal a direct gap of only 0.28 eV, so the permittivity is a rough one, from a coarse k-mesh that avoids the points of high symmetry. Of two sites it is on the one that is lowest at a charge of +1, by 0.02 eV in PBEsol. Its other charges were started only there, and on another site its levels may differ.", "Aligned by the mean electrostatic potential, HSE06's valence-band top lies 0.54 eV below r²SCAN's, and its conduction-band bottom 0.13 eV above r²SCAN's, whose gap is 0.27 eV with the supercell's settings. Unless it is said below, a deep level stays put while those edges move, so its depth changes by that edge's shift.", "The level (+1/0) is shallow: no deeper state of its electron was found by a search that began in PBEsol, and a hydrogen-like model with a calculated band mass of 0.38 free-electron masses binds it by roughly 0.025 eV.", "At a charge of +1, it has 4 Se at 2.45 Å, where Cu had 4 Se at 2.38 Å.", "At a charge of −1 the extra electrons spread widely from each of the search's usual starting structures that settled in PBEsol, whose conduction band lies too low. So four distorted starting structures were relaxed again at a k-point where that band lies 0.29 eV higher. None gave a settled structure with those electrons localised in the gap. A DX centre isn't ruled out.", "With the Fermi level at the valence-band top, the formation energy is 2.53 eV at a charge of −1. By these runs that charge is never stable, and in a larger cell the defect may not keep it.", "Another form of this crystal is 4 meV per atom lower, so this one may be unstable to a distortion that this supercell can't hold."], "on_the_method": {"known_error": "Twenty donors' levels were 0.15 eV from measured ones on average, but the seven deeper than 0.1 eV were 0.4 off and the worst 1.4; formation energies were 0.5 eV off for Schottky and Frenkel pairs, nearly all in halides, and a like calculation of neutral oxygen vacancies was 0.8 eV off."}}, "run_times": {"this_property": ["Our DFT code, r²SCAN single point (8 atoms, 75 k-points): 7 s on 4 vCPUs (AMD EPYC).", "Our DFT code, HSE06 single point with band energies (8 atoms, 5×5×5 k-mesh, bands at 3 k-points): 78 s on 16 vCPUs (AMD EPYC).", "Our DFT code, HSE06 single point (8 atoms, 5×5×5 k-mesh): 36 s on 16 vCPUs (AMD EPYC).", "Our DFT code, r²SCAN single point with band energies (8 atoms, 147 k-points, bands at 4 k-points): 11 s on 4 vCPUs (AMD EPYC).", "Our DFT code, r²SCAN DFPT permittivity and Born charges with their ground state (8 atoms, 75 k-points): 13 min on 4 vCPUs (AMD EPYC).", "Our DFT code, r²SCAN DFPT Γ-point phonons with their ground state (8 atoms, 75 k-points): 15 min on 16 vCPUs (AMD EPYC).", "pydefect, finite-size charge corrections, 11 runs: 2 s each on 4 vCPUs (Intel Xeon), summing to 22 s.", "Its runs, timed or not, include those on the perfect crystal, and any on an element, but not those behind its hull of competing phases."]}}